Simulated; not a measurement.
{"formula": "Y2Zr4In3N3", "space_group": "C2/c", "property": "Bader charges", "method": {"name": "r²SCAN, with Bader's analysis of the density", "program": "our DFT code", "known_error": "In our tests on over 100 crystals, our DFT code's and VASP's mean charges of an element differed by 0.01 e in the median, and by about 0.3 e at most, in perchlorates, where our DFT code's match a calculation with all the electrons."}, "notes": ["A Bader charge is not an oxidation state: in a salt it's usually smaller, and in an alloy it also counts how the atoms share the space.", "Our own script averages the atoms' charges, and gives any maximum of the density on a bond between two like atoms of a non-metal or metalloid to those atoms.", "Electrons between the atoms, as in an electride, count as an atom's unless the density has a maximum there."], "structure": {"cell": {"a": 10.209, "b": 5.893, "c": 15.198, "beta": 102.98}, "sites": [["Y", "8f", 0.048, 0.0809, 0.9029], ["Zr", "8f", 0.1087, 0.4102, 0.077], ["Zr", "8f", 0.2276, 0.4196, 0.4229], ["In", "4e", 0, 0.5033, 0.25], ["In", "8f", 0.2073, 0.1236, 0.251], ["N", "4c", 0.25, 0.25, 0], ["N", "8f", 0.0847, 0.2539, 0.5]], "relaxed_in": "r²SCAN", "starting_structure": "a calculated one from the Open Quantum Materials Database"}, "values": {"mean_charges_e": {"Y": 1.64, "Zr": 1.49, "In": -1.08, "N": -1.99}, "mean_basin_volumes_Å3": {"Y": 15.7, "Zr": 15.2, "In": 29.8, "N": 13.7}}, "ground_state": {"method": "r²SCAN", "program": "our DFT code", "energy_above_hull_meV_per_atom": 23, "magnetic_order": "none"}, "run_times": {"this_property": ["Our DFT code, r²SCAN single point with Bader charges (24 atoms, 200 k-points): 31 s on 16 vCPUs (AMD EPYC)."]}}